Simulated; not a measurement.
{"formula": "Sr2Pd3PtSi4", "space_group": "P-4m2", "property": "optical response and colour of a metal", "method": {"name": "r²SCAN", "program": "dft", "known_error": "In our tests on 21 metals, its reflectance near 633 nm missed the measured one by 4 percentage points in the median, but by 19 to 28 in copper, TiN and AuAl₂, and in an earlier test by 38 in VN."}, "notes": ["The spectrum is that of independent particles, without local fields or spin–orbit coupling. The free electrons' damping isn't calculated, but taken as 0.1 eV. The transitions between bands are smeared by 0.1 eV, and their lifetimes, which would smooth peaks and dips, are left out.", "A reflectance is a flat surface's at normal incidence, and the colour is that of its mirror reflection in daylight. They and ε are means over polarisations. The film is free-standing and has that mean ε, and the sunlight is AM1.5G. The sphere is far smaller than the wavelength, and a value for a range is a mean over photon energy.", "The lowest plasmon is taken as the first energy at which ε₁ rises through zero with an ε₂ under 2, or under 5 if that zero is sharp. The strongest peak of energy loss can lie far higher. Over 8 eV ε₁ often grazes zero, so the plasmon can be many eV wide, and another zero could have counted. Its energy hasn't been tested against measurement."], "structure": {"cell": {"a": 4.266, "c": 10.16}, "sites": [["Sr", "2g", 0, 0.5, 0.2547], ["Pd", "1a", 0, 0, 0], ["Pd", "2g", 0, 0.5, 0.6237], ["Pt", "1b", 0.5, 0.5, 0], ["Si", "1c", 0.5, 0.5, 0.5], ["Si", "1d", 0, 0, 0.5], ["Si", "2g", 0, 0.5, 0.877]], "relaxed_in": "r²SCAN", "starting_structure": "a calculated one from the Alexandria database"}, "values": {"unscreened_plasma_energy_of_free_electrons_eV": 5.07, "least_unscreened_plasma_energy_over_polarisations_eV": 3.38, "polarisation_of_plasmon_and_onset": "across c", "lowest_plasmon_eV": 15.02, "interband_onset_eV": null, "reflectance_percent": {"450 nm": 51, "550 nm": 65, "633 nm": 71, "650 nm": 72}, "permittivity_at_633_nm": {"ε1": -11, "ε2": 10}, "interband_ε2": {"0.5 eV": 51, "0.75 eV": 51, "1 eV": 38, "1.25 eV": 26, "1.5 eV": 19, "2 eV": 9.4, "3 eV": 4.2, "5 eV": 5.7}, "plasmonic_quality_−ε1/ε2_at_633_nm": 1.1, "colour_CIELAB": {"L*": 84, "a*": 0, "b*": 14, "C*": 14}, "sunlight_absorbed_by_an_opaque_piece_percent": 32, "daylight_through_a_10_nm_film_percent": 43, "width_of_hyperbolic_range_eV": 0.0, "absorption_of_a_small_sphere_in_water_um2_per_um3": {"400 to 700 nm": 37, "700 to 1350 nm": 4.2}, "mean_interband_ε2_from_800_to_2500_nm": 37}, "ground_state": {"method": "r²SCAN", "program": "dft", "energy_above_hull_meV_per_atom": 37, "magnetic_order": "none"}, "notes_on_the_results": {"notes": ["The free electrons' plasma energy is 5.07 eV (5.7 across c and 3.4 along c). The plasmon is given for light polarised across c, where the crystal conducts best. That polarisation's ε₁ first rises through zero at 3.70 eV, but with an ε₂ of 5.1 that is too damped to count as a plasmon. The lowest zero that is sharp, or has little loss, is the plasmon at 15.02 eV.", "Up to 8 eV, the mean ε₂ of the transitions between bands has a local peak of 6.8 at 5.9 eV. For light polarised across c, the ε₂ of the transitions between bands is already over 1 at 0.3 eV, the lowest energy that is looked at, so no onset is given. A clear window, in which it stays under 1 just above the plasmon, is looked for only where the plasmon lies under 5 eV.", "At 633 nm, depending on the polarisation, it reflects 72% across c and 69% along c, a contrast of 4 points by the unrounded values.", "Between 0.5 and 5 eV, a small sphere of it in water absorbs with its most prominent peak at 2.92 eV, where its cross-section for each volume is 65 μm² per μm³ and ε is −2.0 + 3.3i for the polarisation that absorbs most. The sphere's plasmon needs ε₁ near −3.5 and a small ε₂.", "From 6.62 eV to 7.30 eV, ε₁ is negative for one polarisation and positive for another, and that is the widest of several such stretches. But to count as hyperbolic it has to be larger in size than ε₂ in both, and no such range is 0.05 eV wide. Within that stretch it comes nearest at 7.14 eV, where ε is 0.37 + 5.2i across c and −0.34 + 4.7i along c."]}, "run_times": {"this_property": ["r²SCAN single point with independent-particle optics (10 atoms, 294 k-points, 147-point k-mesh for the optics, 143 bands, k·p interpolation between the k-points): 69 s on 4 vCPUs (AMD EPYC)."]}}